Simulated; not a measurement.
{"formula": "KN3O4", "space_group": "P2_1/c", "property": "Bader charges", "method": {"name": "r²SCAN, with Bader's analysis of the density", "program": "our DFT code", "known_error": "In our tests on over 100 crystals, our DFT code's and VASP's mean charges of an element differed by 0.01 e in the median, and by about 0.3 e at most, in perchlorates, where our DFT code's match a calculation with all the electrons."}, "notes": ["Sites are numbered by element in the order of the structure's list, and are given only where an element's atoms differ by 0.05 e or more.", "A Bader charge is not an oxidation state: in a salt it's usually smaller, and in an alloy it also counts how the atoms share the space.", "Our own script averages the atoms' charges, and gives any maximum of the density on a bond between two like atoms of a non-metal or metalloid to those atoms.", "The remaining notes are on the crystal's structure and ground state.", "The gap in r²SCAN is typically 20 to 30% too narrow, by our tests."], "structure": {"cell": {"a": 6.629, "b": 9.067, "c": 9.146, "beta": 128.62}, "sites": [["K", "4e", 0.0239, 0.1544, 0.1664], ["N", "4e", 0.353, 0.1241, 0.5946], ["N", "4e", 0.3802, 0.0401, 0.7315], ["N", "4e", 0.4235, 0.6596, 0.8723], ["O", "4e", 0.1842, 0.0411, 0.7194], ["O", "4e", 0.2081, 0.6603, 0.7162], ["O", "4e", 0.4294, 0.036, 0.1559], ["O", "4e", 0.455, 0.7018, 0.0145]], "relaxed_in": "r²SCAN", "starting_structure": "a measured one from the Crystallography Open Database"}, "values": {"mean_charges_e": {"K": 0.9, "N": 0.4, "O": -0.53}, "charges_of_unlike_sites_e": {"N1": -0.14, "N2": 0.69, "N3": 0.65}, "mean_basin_volumes_Å3": {"K": 19.5, "N": 8.5, "O": 15.5}}, "ground_state": {"method": "r²SCAN", "program": "our DFT code", "energy_above_hull_meV_per_atom": 251, "magnetic_order": "none"}, "run_times": {"this_property": ["Our DFT code, r²SCAN single point with Bader charges (32 atoms, 90 k-points): 16 s on 16 vCPUs (AMD EPYC)."]}}